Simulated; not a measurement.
{"formula": "Bi3InMo2O12", "space_group": "C2/c", "property": "point defect", "of": {"defect": "Bi vacancy", "site": ["Bi", "4e", 0, 0.1601, 0.25]}, "method": {"name": "HSE06 supercell at one k-point, with the atoms held where r²SCAN left them after a search in PBEsol, and corrected for its size", "program": "VASP 6.6.1, with our DFT code for the band gap and the permittivities, and pydefect 0.10.1 for the correction"}, "notes": ["Each charge's spin was chosen at a k-point that splits degenerate levels, and in PBEsol unless another came close there, so a higher one may be the true one. Only the nearest neighbours are listed, so longer bonds may be left out.", "The remaining notes are on the crystal's structure and ground state.", "With spin–orbit coupling a gap in r²SCAN is usually too narrow, so it needn't be nearer the real one than the gap without."], "caution": "Some of these results are doubtful; see the notes after them.", "structure": {"cell": {"a": 17.058, "b": 11.62, "c": 5.37, "beta": 104.87}, "sites": [["Bi", "4e", 0, 0.1601, 0.25], ["Bi", "8f", 0.1563, 0.3822, 0.4352], ["In", "4e", 0, 0.5937, 0.25], ["Mo", "8f", 0.1683, 0.1276, 0.9274], ["O", "8f", 0.0516, 0.2921, 0.5255], ["O", "8f", 0.0854, 0.477, 0.0869], ["O", "8f", 0.0957, 0.0428, 0.7197], ["O", "8f", 0.1159, 0.2146, 0.118], ["O", "8f", 0.2163, 0.2126, 0.7381], ["O", "8f", 0.2466, 0.045, 0.1326]], "relaxed_in": "r²SCAN", "starting_structure": "a guess, made by putting other elements into another crystal's structure, and relaxing or resizing it with learned potentials"}, "values": {"host_band_gap_eV": 3.96, "stable_charges": null, "transition_levels": [{"charges": "+2/+1", "above_valence_band_eV": 0.18, "below_conduction_band_eV": 3.78}, {"charges": "+1/0", "above_valence_band_eV": 1.33, "below_conduction_band_eV": 2.63}, {"charges": "0/-3", "above_valence_band_eV": null, "below_conduction_band_eV": null}]}, "ground_state": {"method": "r²SCAN", "program": "our DFT code", "energy_above_hull_meV_per_atom": 0, "magnetic_order": "none"}, "notes_on_the_results": {"notes": ["Charges from +3 to −3 were calculated, in a supercell of 72 atoms whose images lie 10.6 Å apart. There, at one mean-value k-point, away from Γ, VASP relaxed 43 defect structures with PBEsol, and then, with r²SCAN, the best at each charge that the defect held. A relaxation stops, often at its first step in the second functional, once it is predicted to gain under 4 meV more in the first or 8 meV in the second, and that gain is counted. One that runs out of steps may have up to 50 meV left. The size correction (after Kumagai and Oba) uses a static permittivity of 21 to 27 by axis. Of two sites it is on the one that is lowest at a charge of −3, by 0.24 eV in PBEsol. Its other charges were started only there, and on another site its levels may differ.", "VASP then ran HSE06 on eight of the defect's structures and on the perfect cell, with the atoms held. Those are the states that were stable in r²SCAN or might become so, and the hybrid hasn't tested any other charge. The valence-band top is the perfect cell's highest level, moved by r²SCAN's step from its k-point to the true top, and the gap of 4.0 eV is HSE06's by our DFT code. These values leave out spin–orbit coupling, which narrows the ground state's gap by 0.15 eV.", "The study in r²SCAN has these doubts. The closed shell at a charge of −1 came out unstable beside a stable open one, from whose structure it wasn't started. So a lower form or spin of it may have been missed, and its energy and levels aren't settled. With the Fermi level at the valence-band top, In on Bi's site and a distant vacancy of In together cost 2.0 eV less, so there this vacancy may turn into such a pair. The hybrid ran only on its structures, so a level beside a charge of −1 isn't settled here either.", "As the Fermi level rises through the gap, the defect's charge seems to go from +2 to +1, then 0, then −3. (+2/+1) lies 0.18 eV above the valence-band top and 3.78 eV below the conduction-band bottom. (+1/0) lies 1.33 eV above the valence-band top and 2.63 eV below the conduction-band bottom. (0/−3) isn't settled, and came out 1.55 eV above the valence-band top and 2.41 eV below the conduction-band bottom. It takes more than one electron at once (negative U), and there the charge −1 lies 0.23 eV higher and −2 lies 0.48 eV higher.", "Counting from the valence-band top, the study from r²SCAN's energies, in the same gap, has (+2/+1) at 0.14 eV; (+1/0) at 1.15 eV; (0/−3) at 1.43 eV. Not all of that study's levels are settled.", "At a charge of −3, its 4 nearest O (at first 2.16 to 2.35 Å away) move by 0.2 to 0.5 Å outwards. At a charge of 0, with one unpaired electron and 92% of the atoms' spin on two O, its 4 nearest O (at first 2.16 to 2.35 Å away) move by up to 0.3 Å outwards and 0.3 Å inwards, and two O have formed a bond of 1.33 Å. At a charge of +1, with two unpaired electrons and 97% of the atoms' spin on two O, one O atom nearby moves 1.0 Å towards the site, and then has 1 O at 1.23 Å, while one other O atom moves 1.0 Å towards the site. At a charge of +2, with one unpaired electron and 91% of the atoms' spin on two O, one O atom nearby moves 2.5 Å, into the empty site, and then has 2 O at 1.31 to 1.46 Å.", "At a charge of +2, HSE06 leaves a force of 2.1 eV/Å, net of any in the perfect cell, on an atom, so that state might gain up to some tenths of an eV by relaxing.", "At a charge of −1 or above, the vacancy's holes can bond the anions around it in many ways. So further starting structures brought those anions together, or moved one towards the empty site. The most promising new structures, if any, were also relaxed in r²SCAN, and count where it finds them clearly lower. A still lower one isn't ruled out. That near the valence-band top, and at so high a charge, (+2/+1) may not lie in the gap at all, given the error of the correction for the cell's size.", "In the study in r²SCAN, the last hole at a charge of +2 is bound hardly more deeply, if at all, than one that traps itself in the perfect crystal, which gains 0.35 eV with its self-interaction avoided. So it may belong or pass to the host, and that charge may not be stable. In such a compound of Bi and Mo, HSE06's gap may be too wide as well as too narrow, and the levels' depths err with it.", "The remaining notes are on the crystal's structure and ground state.", "The ground state's band edges weren't searched for again with spin–orbit coupling, so its gap with that may be too wide.", "Without spin–orbit coupling, a wide gap in r²SCAN of an oxide of Bi is typically within about 10% of the measured edge of absorption."], "on_the_method": {"known_error": "This sort of defect wasn't checked systematically, but donors' levels deeper than 0.1 eV were 0.3 eV from measured ones on average, and anion vacancies' 0.5 eV."}}, "run_times": {"this_property": ["Our DFT code, r²SCAN single point (36 atoms, 24 k-points): 15 s on 4 vCPUs (AMD EPYC).", "Our DFT code, r²SCAN single point (36 atoms, 105 k-points): 13 s on 16 vCPUs (AMD EPYC).", "Our DFT code, HSE06 single point with band energies (36 atoms, 12 k-points, bands at 4 k-points): 4.5 min on 16 vCPUs (Intel Xeon).", "Our DFT code, r²SCAN single point with band energies (36 atoms, 45 k-points, bands at 4 k-points): 21 s on 16 vCPUs (Intel Xeon).", "Our DFT code, r²SCAN DFPT Γ-point phonons, permittivity and Born charges with their ground state (36 atoms, 24 k-points, further k-points of its own for the field's response): 4.0 min on 16 vCPUs (Intel Xeon).", "pydefect, finite-size charge corrections, 65 runs: 1 to 4 s each on 4 vCPUs, summing to 2.4 min.", "Its runs, timed or not, include those on the perfect crystal, and the semilocal search for the defect's structures."]}}